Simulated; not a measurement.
{"formula": "K3FeOs2O9", "space_group": "P-3m1", "property": "electric field gradients and quadrupole couplings", "method": {"name": "r²SCAN+U (U = 2.5 eV on Fe)", "program": "dft", "known_error": "These runs use the DFT code's usual PAW data, as the ground state did."}, "notes": ["The gradients are for atoms at rest. Vzz is the tensor's principal value of largest size. A coupling is the size of eQVzz/h, for the isotope's tabulated quadrupole moment Q (Stone, IAEA, INDC(NDS)-0833, 2021). A site's number counts its element's sites in the structure's order.", "Spin–orbit coupling is left out, which can move the gradients at and beside Os. In our tests it moved some heavy elements' by next to nothing, and Bi's in Bi₂Se₃ by over half.", "We haven't compared a gradient at Os with measurement, so the known error doesn't cover it.", "The gradients are those of the magnetic state, whose order, uneven filling of the orbitals or slight distortion can give a site a gradient or an asymmetry that the structure's symmetry forbids. Where it makes a site's atoms differ, the largest is given. An NQR line leaves out the hyperfine field of that order, which would split it.", "The gradient at Os depends on how its open d shell is filled, which spin–orbit coupling, left out here, can change. In our tests on four salts of Fe with nearly degenerate d orbitals, the splittings were mostly 1.6 to 3 times too large.", "The remaining notes are on the crystal's structure and ground state.", "The magnetic orders were compared without spin–orbit coupling, which is strong on Os, and can change which is lowest.", "r²SCAN+U can choose the wrong magnetic order, or give one to a crystal that really has none."], "caution": "The crystal's structure or ground state is in some doubt; see the notes after the results.", "values": {"sites": {"K1": {"Vzz_1e21_V_per_m2": -0.85, "asymmetry": 0.0, "isotope": "39K", "quadrupole_coupling_size_MHz": 1.24, "highest_NQR_line_MHz": 0.622}, "K2": {"Vzz_1e21_V_per_m2": 0.42, "asymmetry": 0.0, "isotope": "39K", "quadrupole_coupling_size_MHz": 0.612, "highest_NQR_line_MHz": 0.306}, "Fe": {"Vzz_1e21_V_per_m2": -0.09, "asymmetry": 0.0}, "Os": {"Vzz_1e21_V_per_m2": -2.65, "asymmetry": 0.0, "Vzz_axis": "along c", "isotope": "189Os", "quadrupole_coupling_size_MHz": 55.2, "highest_NQR_line_MHz": 27.6}, "O1": {"Vzz_1e21_V_per_m2": 7.98, "asymmetry": 0.02, "isotope": "17O", "quadrupole_coupling_size_MHz": 4.94, "highest_NQR_line_MHz": 1.48}, "O2": {"Vzz_1e21_V_per_m2": 7.68, "asymmetry": 0.03, "isotope": "17O", "quadrupole_coupling_size_MHz": 4.75, "highest_NQR_line_MHz": 1.43}}}, "structure": {"cell": {"a": 5.511, "c": 6.769}, "sites": [["K", "1a", 0, 0, 0], ["K", "2d", "1/3", "2/3", 0.338], ["Fe", "1b", 0, 0, 0.5], ["Os", "2d", "1/3", "2/3", 0.8318], ["O", "3e", 0.5, 0, 0], ["O", "6i", 0.1717, 0.8283, 0.676]], "relaxed_in": "r²SCAN+U (U = 2.5 eV on Fe)", "starting_structure": "a calculated one from the Alexandria database"}, "ground_state": {"method": "r²SCAN+U", "program": "dft", "energy_above_hull_meV_per_atom": 22, "magnetic_order": "antiferromagnetic"}, "notes_on_the_results": {"notes": ["By Löwdin's projections in the DFT code, Os's d orbitals hold 5.68 electrons, and dxy + dx²−y² − (dxz + dyz)/2 − dz² is −0.03, with z along the axis of Vzz. These counts move charge from anions to cations, so they compare only between sites with like neighbours, and to about 0.03 electron. A positive imbalance makes Vzz more positive, but uneven p orbitals, which aren't counted, often outweigh it.", "At K1, K2, Fe, O1 and O2, a coarser mesh of k-points may change the gradient by up to a quarter, or by 0.04 × 10²¹ V/m² where it is small.", "The remaining notes are on the crystal's structure and ground state.", "The electrons with a U may settle in several states, and this is the lowest that a search found in this cell.", "The crystal comes out as a metal with its U, which suits insulators: a U favours moments, and an order of charges or orbitals that would open a gap can be missed."]}, "run_times": {"this_property": ["r²SCAN+U single point with electric field gradients (30 atoms, 400 k-points, spin-polarised): 77 s on 16 vCPUs (Intel Xeon).", "r²SCAN+U single point with electric field gradients on a coarser k-mesh as a check, 3 runs (30 atoms, 144 k-points, spin-polarised): 89 s to 3.7 min each on 4 vCPUs (Intel Xeon), summing to 7.2 min.", "r²SCAN+U search for the lowest filling of the orbitals with electric field gradients on a coarser k-mesh as a check (30 atoms, 144 k-points, spin-polarised): 9.1 min on 4 vCPUs (Intel Xeon).", "r²SCAN+U single point (30 atoms, 243 k-points, spin-polarised): 92 s on 16 vCPUs (Intel Xeon).", "Together these used 1.8 vCPU-hours."]}}